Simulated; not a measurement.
{"formula": "BaNi2SnSb", "space_group": "P4/nmm", "property": "relaxed structure and formation energy", "method": {"name": "r²SCAN", "program": "dft", "known_error": "On compounds other than oxides and halides in our tests, it missed measured formation enthalpies by 0.06 eV per atom and volumes by 1.6% on average. Its competing phases and elements may have used any of our builds. Put on one zero, their energies agreed within 0.13 meV per atom in nine of ten, but about one magnetic run in fifty ended in another state."}, "notes": ["A learned potential took the relaxation's first steps, and DFT finished it. No distortion of lower symmetry was looked for, except any that an order of spins or orbitals brings, so the crystal may be unstable against one.", "The values with spin–orbit coupling rest on a further run, with no atom moved. All the others leave it out.", "The hull is built from a list of measured and predicted phases of these elements, in the same method. Most of those were relaxed by a learned potential and then loosely by DFT, which in a few left the potential's cell as it was.", "In our tests the cohesive energies of 22 transition metals missed by 0.4 eV per atom on average, and a compound carries its elements' errors in proportion.", "The states at the Fermi level are averaged over about 0.1 eV.", "A label such as Ni1 counts that element's sites, in the structure's order.", "Our list of phases has no other structure of this formula, so none was compared.", "r²SCAN puts grey tin, the reference for Sn, about 0.1 eV per atom too far below white tin, the metal (against the real difference in Mehl et al., arXiv:2010.07168). So a metal's formation energy can be about 0.1 eV too high for each Sn atom, as our fit to measured intermetallics also finds, with a wide scatter. That changes its energy above the hull only where elemental Sn is a competing phase."], "values": {"formation_energy_eV_per_atom": -0.494, "energy_above_hull_meV_per_atom": 108, "cohesive_energy_eV_per_atom": 3.92, "band_gap_eV": 0.0, "states_at_fermi_level_per_eV_per_atom": 0.6, "unenhanced_sommerfeld_coefficient_mJ_per_K2_per_mol_of_atoms": 1.41, "density_g_per_cm3": 7.52, "volume_Å3_per_atom": 21.87, "magnetic_order": "none", "formation_energy_with_spin_orbit_eV_per_atom": -0.493, "band_gap_with_spin_orbit_eV": 0.0, "states_at_fermi_level_with_spin_orbit_per_eV_per_atom": 0.6, "dimensions_of_bonding": 3, "is_polar": false, "nearest_neighbours_Å": {"Ni–Sb": 2.6, "Ni–Sn": 2.64, "Ba–Ni": 3.43}, "neighbours": {"Ba": "8 Ni (4 at 3.43 and 4 at 3.50 Å), 4 Sb at 3.47 Å and 4 Sn at 3.55 Å [1 more Sb at 3.82 Å]", "Ni1": "4 Sb at 2.60 Å, 4 Ni at 3.22 Å and 4 Ba at 3.43 Å", "Ni2": "4 Sn at 2.64 Å, 1 Sb at 2.68 Å and 4 Ba at 3.50 Å", "Sn": "4 Ni at 2.64 Å, 4 Sn at 3.22 Å and 4 Ba at 3.55 Å [distorted cuboctahedron]", "Sb": "5 Ni (4 at 2.60 and 1 at 2.68 Å) and 4 Ba at 3.47 Å [1 more Ba at 3.82 Å]"}, "lowest_mixture_of_other_formulas": [{"formula": "Ni3Sn2", "space_group": "Pnma", "share_of_atoms": 0.5, "formation_energy_eV_per_atom": -0.215, "structure_is_from": "the Materials Project"}, {"formula": "Ba5Sb4", "space_group": "Cmce", "share_of_atoms": 0.3, "formation_energy_eV_per_atom": -1.313, "structure_is_from": "the Materials Project"}, {"formula": "BaNi2Sb2", "space_group": "C2/m", "share_of_atoms": 0.167, "formation_energy_eV_per_atom": -0.601, "structure_is_by_analogy": true}, {"formula": "Ni", "share_of_atoms": 0.033}], "energy_above_that_mixture_meV_per_atom": 108}, "structure": {"origin_choice": 2, "cell": {"a": 4.547, "c": 10.575}, "sites": [["Ba", "2c", 0.25, 0.25, 0.2423], ["Ni", "2a", 0.75, 0.25, 0], ["Ni", "2c", 0.25, 0.25, 0.6269], ["Sn", "2b", 0.75, 0.25, 0.5], ["Sb", "2c", 0.25, 0.25, 0.8806]], "relaxed_in": "r²SCAN", "before_relaxation": {"source": "a calculated one from the Open Quantum Materials Database", "space_group": "P4/nmm", "origin_choice": 2, "cell": {"a": 4.568, "c": 10.604}, "sites": [["Ba", "2c", 0.25, 0.25, 0.2419], ["Ni", "2a", 0.75, 0.25, 0], ["Ni", "2c", 0.25, 0.25, 0.6281], ["Sn", "2b", 0.75, 0.25, 0.5], ["Sb", "2c", 0.25, 0.25, 0.8804]]}}, "notes_on_the_results": {"notes": ["The formation energy is relative to bcc Ba, ferromagnetic fcc Ni, grey Sn and rhombohedral Sb.", "No lower state came from starting with parallel or opposed spins."]}, "run_times": {"relaxation_and_ground_state": ["The learned potential PET-OMat, first guess at the structure, which DFT may not use (10 atoms): 9 s on 4 vCPUs (AMD EPYC).", "r²SCAN single point, 8 runs: from 9 s (10 atoms, 144 k-points, light settings) to 30 s (20 atoms, 72 k-points, spin-polarised, light settings) on 4 vCPUs, summing to 2.1 min.", "r²SCAN single point, 2 runs (20 atoms, 72 k-points, spin-polarised, light settings): 19 to 20 s each on 16 vCPUs (AMD EPYC).", "r²SCAN relaxation (10 atoms, 192 k-points, 5 steps): 9 s on 16 vCPUs (AMD EPYC).", "r²SCAN single point with band energies (10 atoms, 196 k-points, bands at 121 k-points): 14 s on 16 vCPUs (AMD EPYC).", "r²SCAN single point with density of states (10 atoms, 147 k-points, 1,176-point k-mesh for the density of states): 10 s on 16 vCPUs (AMD EPYC).", "r²SCAN+SOC single point with density of states (10 atoms, 147 k-points, 1,176-point k-mesh for the density of states): 34 s on 16 vCPUs (AMD EPYC).", "Together these used 37 vCPU-minutes."]}}